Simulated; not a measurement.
{"formula": "Cr5Ta3N4", "space_group": "P4mm", "property": "magnetocrystalline anisotropy and orbital moments", "method": {"name": "r²SCAN with spin–orbit coupling, in the projected form, by second variation, summed by tetrahedra", "program": "dft", "known_error": "On 20 ferromagnetic metals in our tests, given their measured structures and orders, it had the measured easy direction for 16 and the anisotropy constant within a factor of two for 10, but another order can reverse its sign. r²SCAN has no unique form for spins that can tilt. On 60 random magnets with small cells, in the DFT code but with smearing, older PAW data and coarser k-meshes, the spin–orbit part in its multicollinear form, which we trust less, differed from the projected form's by a median of 21%, and had the other sign for 6. In the projected form, second variation came within 10% of self-consistent runs for 56 of the 58 of those that had both."}, "notes": ["With so heavy an element, second variation can be a third off a self-consistent result.", "The anisotropy is for 0 K, and includes the dipolar energy. We haven't tested the orbital moments against measurements.", "The remaining notes are on the crystal's structure and ground state.", "r²SCAN can give a metal moments that are too large, or that the real one lacks, and can choose the wrong order.", "r²SCAN puts the magnetic metals Cr, Fe and Co too low in energy beside many of their compounds, so this crystal's energy above the hull may be too high."], "caution": "The crystal's structure or ground state is in some doubt; see the notes after the results.", "values": {"anisotropy_constant_MJ_per_m3": 2.19, "anisotropy_energy_meV_per_magnetic_atom": 0.36, "easy_axis": "c", "direction_is_clear_of_the_k_point_error": true, "spin_magnetisation_T": 0.14, "orbital_moments_μB": {"spins along c": {"Cr1": 0.0, "Cr2": -0.023, "Cr3": 0.003, "Cr4": -0.014, "Cr5": -0.007, "Ta1": -0.014, "Ta2": -0.018, "Ta3": -0.02, "N3": -0.003}, "spins along a": {"Cr1": 0.008, "Cr2": -0.016, "Cr3": 0.007, "Cr4": -0.012, "Cr5": 0.006, "Ta1": -0.025, "Ta2": -0.023, "Ta3": -0.033, "N3": 0.0}}}, "structure": {"cell": {"a": 2.997, "c": 14.641}, "sites": [["Cr", "1a", 0, 0, 0], ["Cr", "1a", 0, 0, 0.2088], ["Cr", "1a", 0, 0, 0.4938], ["Cr", "1b", 0.5, 0.5, 0.0894], ["Cr", "1b", 0.5, 0.5, 0.5822], ["Ta", "1a", 0, 0, 0.7], ["Ta", "1b", 0.5, 0.5, 0.3722], ["Ta", "1b", 0.5, 0.5, 0.8811], ["N", "1a", 0, 0, 0.3532], ["N", "1a", 0, 0, 0.8578], ["N", "1b", 0.5, 0.5, 0.2213], ["N", "1b", 0.5, 0.5, 0.7244]], "relaxed_in": "r²SCAN", "starting_structure": "a calculated one from the Materials Project"}, "ground_state": {"method": "r²SCAN", "program": "dft", "energy_above_hull_meV_per_atom": 69, "magnetic_order": "ferrimagnetic", "kind_of_order_is_decided_in_this_method": false}, "notes_on_the_results": {"notes": ["In the calculated order, spins are opposed in all of the Cr3–Cr5 pairs at 2.48 Å and in all of the Cr1–Cr4 pairs at 2.49 Å. An element's sites are numbered as they come in the structure. The real crystal's pattern can be another.", "Spin–orbit coupling is added to the collinear state by second variation. In r²SCAN the spin moments within atomic spheres are Cr1 1.37, Cr2 2.36, Cr3 −1.11, Cr4 −1.90, Cr5 1.07, Ta1 −0.10, Ta2 0.09, Ta3 −0.13 μB.", "The easy axis is c. Spins at right angles to it, along a, cost 0.359 meV per magnetic atom more, so K = 2.19 MJ/m³, to within about 0.09 from the k-points and how they are summed.", "In meV per magnetic atom, the energy along a less that along c is made of +0.395 from spin–orbit coupling in second variation with smearing, −0.020 from removing the smearing and −0.017 from the dipolar fields between the atoms (without a sample's shape). Half the change in each element's spin–orbit energy is Cr +0.057, Ta +0.362, N +0.000. That splits what two elements cause together equally between them, and would add up to the first part if second order were exact.", "Orbital moments are means over a site's atoms, projected on orthogonalised (Löwdin) atomic orbitals, in second variation, and positive where parallel to the atom's spin.", "The anisotropy field 2|K|/M would be 40.2 T and the hardness 12.14, but no field, magnetic hardness or energy product is given as a value where μ₀M is under 0.2 T.", "The dipolar part is summed over the spin density of the run without spin–orbit coupling. It leaves out each atom's field on itself, taking an atom to be all the points that lie nearest to it. With touching spheres as the atoms, it would be −0.018 meV per magnetic atom, in place of −0.017.", "In its projected form, r²SCAN sees the spin density only along the direction that is being tested, so a tilt of the spins away from that direction has no exchange field.", "The finest k-mesh has 13,689 points. The directions' energies are summed on it by tetrahedra, which have no smearing but converge more slowly with the k-mesh. The density, the spin and orbital moments and the elements' shares have a Gaussian smearing of 0.1 eV. The PAW data and the cutoff, of 561 eV, are the defaults of the DFT code.", "The remaining notes are on the crystal's structure and ground state.", "The magnetic order is undecided, since the lowest states are too close to rank with confidence."]}, "run_times": {"this_property": ["r²SCAN single point (12 atoms, 507 k-points, spin-polarised): 58 s on 8 vCPUs (Intel Xeon).", "NumPy and SciPy, dipolar sum over the spin density: 9 s on 8 vCPUs (Intel Xeon).", "r²SCAN single point with force-theorem magnetic anisotropy, continued from the converged state, 2 runs (12 atoms, 507 k-points, spin-polarised): 7.3 min (4,056-point k-mesh for the non-self-consistent bands) and 17 min (13,689-point k-mesh for the non-self-consistent bands) on 8 vCPUs (Intel Xeon).", "Together these used 3.4 vCPU-hours."]}}